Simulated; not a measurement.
{"formula": "BaSr5S6", "space_group": "C2/m", "property": "spin–orbit splittings at the band edges", "method": {"name": "r²SCAN with spin–orbit coupling", "program": "dft", "known_error": "In our tests on 11 semiconductors with no atom heavier than tellurium, r²SCAN's split-off energies were typically 5% under the measured ones (in Carrier and Wei, arXiv:cond-mat/0403409), while its gaps are usually too narrow, and its spin splittings have had only one test against measurement (Sakano et al., arXiv:1205.3005)."}, "notes": ["The bands, and so the gap, were made self-consistent with spin–orbit coupling, with no atom moved.", "The crystal has an inversion, which with time reversal keeps every level twofold, so no band's spins are split.", "Coordinates of k are in the reciprocal axes of the conventional cell.", "The remaining notes are on the crystal's structure and ground state.", "The gap in r²SCAN+rVV10 is typically 20 to 30% too narrow, by our tests."], "values": {"r²SCAN_gap_without_the_coupling_eV": 2.82, "r²SCAN_gap_with_the_coupling_eV": 2.78, "valence_top_at": "Γ", "conduction_bottom_at": "zone-boundary point k = (0, 1, 0)", "valence_split_off_energy_eV": 0.11, "valence_spin_splitting_meV": 0, "valence_spin_splitting_coefficient_α_eV_Å": 0, "conduction_spin_splitting_meV": 0, "conduction_spin_splitting_coefficient_α_eV_Å": 0}, "structure": {"cell": {"a": 7.451, "b": 12.905, "c": 7.448, "beta": 109.5}, "sites": [["Ba", "2a", 0, 0, 0], ["Sr", "2d", 0, 0.5, 0.5], ["Sr", "4g", 0, 0.3331, 0], ["Sr", "4h", 0, 0.1661, 0.5], ["S", "4i", 0.2568, 0, 0.7447], ["S", "8j", 0.2441, 0.329, 0.7456]], "relaxed_in": "r²SCAN+rVV10", "starting_structure": "a calculated one from the Alexandria database"}, "ground_state": {"method": "r²SCAN+rVV10", "program": "dft", "energy_above_hull_meV_per_atom": 11, "magnetic_order": "none"}, "notes_on_the_results": {"notes": ["Without the coupling, the valence edge at Γ has three levels within 3.2 meV. With it, the second pair of levels there lies 2.4 meV lower than the first, and the third 113 meV lower. That fits one threefold level which the crystal field has split, with a split-off energy of 112 meV, though the levels' orbitals weren't examined.", "Without the coupling, the conduction edge isn't a threefold level that lies clear of the other bands, so it gets no split-off energy."]}, "run_times": {"this_property": ["r²SCAN single point, 2 runs (12 atoms): 10 s (3×3×3 k-mesh) and 22 s (5×5×5 k-mesh) on 4 vCPUs (AMD EPYC).", "r²SCAN single point with band energies (12 atoms, 3×3×3 k-mesh, bands at 77 k-points): 11 s on 16 vCPUs (AMD EPYC).", "r²SCAN single point with band energies (12 atoms, 3×3×3 k-mesh, bands at 18 k-points): 19 s on 4 vCPUs (AMD EPYC).", "r²SCAN+SOC single point with band energies (12 atoms, 3×3×3 k-mesh, with a search for the band edges over many further k-points): 14 s on 16 vCPUs (AMD EPYC).", "Together these used 10 vCPU-minutes."]}}